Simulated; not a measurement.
{"formula": "Bi3SbTe6", "space_group": "R-3m", "property": "one free layer's structure and bands, and the energy to peel it off the crystal", "method": {"name": "r²SCAN+rVV10, with HSE06 for the gap that is marked so", "program": "dft", "known_error": "In our tests its exfoliation energies lay within the wide scatter of measurements for three crystals and 35% under the one measurement for a fourth, the gaps of 11 monolayers were on average a fifth narrower than tunnelling spectra give on a substrate (which itself narrows them), and the ionisation energies of three dichalcogenides were within 0.15 eV of the usual values on a substrate, so that with the narrow gaps their affinities came out 0.4 to 0.6 eV too large, while wide-gap BN's ionisation energy was 1.5 eV too small. Those tests were all without HSE06."}, "notes": ["Here k is in the reciprocal vectors of the layer's cell.", "The layer's other figures leave out spin–orbit coupling.", "The shortest contact between the crystal's layers is Te–Te.", "The layer was relaxed with about 14 Å of vacuum between its images, keeping its symmetry, and wasn't tested for distortions or unstable vibrations. Its cell is converged to about 0.3% by its stress, with any steps made between relaxations in fixed cells.", "The space group and the ground state are the bulk crystal's, as are the sizes of the errors in the later notes, though their warnings about the method hold for the layer too.", "The remaining notes are on the crystal's structure and ground state.", "The ground state's band edges weren't searched for again with spin–orbit coupling, so its gap with that may be too wide. The ground state's two gaps alone don't show whether spin–orbit coupling has inverted the bands.", "Without spin–orbit coupling, the gap in r²SCAN+rVV10 of a compound of Pb, Bi or Po can be far wider than the real one, as it is in PbTe and Bi₂Te₃.", "With spin–orbit coupling a gap in r²SCAN+rVV10 is usually too narrow, unless the bands are inverted, so it needn't be nearer the real one than the gap without."], "caution": "Some of these results are doubtful; see the notes after them.", "values": {"exfoliation_energy_meV_per_Å2": 19.3, "exfoliation_energy_meV_per_atom": 64, "layer_band_gap_eV": 1.14, "layer_gap_is_direct": false, "layer_least_direct_gap_eV": 1.28, "layer_valence_top_at": "a point near k = (0.13, 0.1)", "layer_conduction_bottom_at": "Γ", "layer_band_gap_hse06_eV": 1.32, "layer_band_gap_with_spin_orbit_eV": 0.37, "layer_ionisation_energy_eV": 5.46, "layer_electron_affinity_eV": 4.31, "layer_magnetic_order": "none", "layer_thickness_between_outermost_nuclei_Å": 7.57, "layer_strain_when_freed_percent": -0.5, "layer_spacing_in_the_crystal_Å": 10.44, "shortest_contact_between_layers_Å": 3.88}, "structure": {"free_layer": {"layer_group_in_its_standard_setting": "p-3m1", "cell": {"a": 8.692, "b": 8.692, "gamma": 120.0}, "columns": ["element", "x", "y", "height_Å"], "atoms": [["Bi", 0.1674, 0.3348, -2.045], ["Bi", 0.1674, 0.8326, -2.045], ["Bi", 0.6652, 0.8326, -2.045], ["Bi", 0.3348, 0.1674, 2.045], ["Bi", 0.8326, 0.1674, 2.045], ["Bi", 0.8326, 0.6652, 2.045], ["Sb", 0.6667, 0.3333, -2.022], ["Sb", 0.3333, 0.6667, 2.022], ["Te", 0.3333, 0.6667, -3.784], ["Te", 0.3436, 0.1718, -3.737], ["Te", 0.8282, 0.1718, -3.737], ["Te", 0.8282, 0.6564, -3.737], ["Te", 0.0, 0.0, 0.0], ["Te", 0.0, 0.5, 0.0], ["Te", 0.5, 0.0, 0.0], ["Te", 0.5, 0.5, 0.0], ["Te", 0.1718, 0.3436, 3.737], ["Te", 0.1718, 0.8282, 3.737], ["Te", 0.6564, 0.8282, 3.737], ["Te", 0.6667, 0.3333, 3.784]], "relaxed_in": "r²SCAN+rVV10"}, "bulk_crystal": {"cell": {"a": 8.737, "c": 31.327}, "sites": [["Bi", "18h", 0.1659, 0.8341, 0.7316], ["Sb", "6c", 0, 0, 0.3972], ["Te", "3a", 0, 0, 0], ["Te", "6c", 0, 0, 0.2126], ["Te", "9e", 0.5, 0, 0], ["Te", "18h", 0.162, 0.838, 0.5481]], "relaxed_in": "r²SCAN+rVV10", "starting_structure": "an ordered model of a disordered alloy, made by putting other elements into a structure from the Materials Project or the Crystallography Open Database and relaxing it with the learned potential PET-OMat"}}, "ground_state": {"method": "r²SCAN+rVV10", "program": "dft", "energy_above_hull_meV_per_atom": 0, "magnetic_order": "none"}, "notes_on_the_results": {"notes": ["Where the edges lie is less sure than the gap, since other valleys may come close.", "In HSE06, by the DFT code, at the same positions and without spin–orbit coupling, the layer's gap is 1.32 eV, indirect by 0.18 eV. The crystal's gap in HSE06 is 0.71 eV.", "In the DFT code's r²SCAN+rVV10, the layer's gap is 0.37 eV with spin–orbit coupling and 1.15 eV without. The gaps alone don't show whether it has inverted the bands. The edges weren't searched for, so the gap with it may be narrower."]}, "run_times": {"this_property": ["r²SCAN+rVV10 single point, 8 runs (20 atoms, 4×4×4 k-mesh): 10 to 23 s each on 16 vCPUs, summing to 2.0 min.", "r²SCAN+rVV10 single point, 3 runs (20 atoms, cell with vacuum): from 16 s to 35 s (both of those: 9 k-points) on 4 vCPUs, summing to 72 s.", "r²SCAN+rVV10 relaxation in a fixed cell, 3 runs (20 atoms, 16 k-points, cell with vacuum, 5 steps): 15 to 18 s each on 16 vCPUs (AMD EPYC), summing to 48 s.", "r²SCAN+rVV10 single point with band energies, 9 runs (20 atoms, 9 k-points, cell with vacuum): from 13 s (bands at 10 k-points) to 56 s (bands at 36 k-points) on 16 vCPUs, summing to 4.0 min.", "HSE06 single point with band energies, 2 runs (20 atoms): 37 s (4 k-points, bands at 2 k-points, cell with vacuum) and 42 s (25 k-points, bands at 3 k-points) on 32 vCPUs (AMD EPYC).", "r²SCAN+rVV10+SOC single point with band energies (20 atoms, 9 k-points, bands at 11 k-points, cell with vacuum): 66 s on 16 vCPUs (AMD EPYC).", "Together these used 2.9 vCPU-hours."]}}